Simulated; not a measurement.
{"formula": "Y2NiGa8", "space_group": "P4/mmm", "property": "Bader charges", "method": {"name": "r²SCAN, with Bader's analysis of the density", "program": "our DFT code", "known_error": "In our tests on over 100 crystals, our DFT code's and VASP's mean charges of an element differed by 0.01 e in the median, and by about 0.3 e at most, in perchlorates, where our DFT code's match a calculation with all the electrons."}, "notes": ["Sites are numbered by element in the order of the structure's list, and are given only where an element's atoms differ by 0.05 e or more.", "A Bader charge is not an oxidation state: in a salt it's usually smaller, and in an alloy it also counts how the atoms share the space.", "Our own script averages the atoms' charges, and gives any maximum of the density on a bond between two like atoms of a non-metal or metalloid to those atoms.", "Electrons between the atoms, as in an electride, count as an atom's unless the density has a maximum there."], "structure": {"cell": {"a": 4.228, "c": 10.987}, "sites": [["Y", "2g", 0, 0, 0.3075], ["Ni", "1a", 0, 0, 0], ["Ga", "2e", 0, 0.5, 0.5], ["Ga", "2h", 0.5, 0.5, 0.2992], ["Ga", "4i", 0, 0.5, 0.1174]], "relaxed_in": "r²SCAN", "starting_structure": "a calculated one from the Alexandria database"}, "values": {"mean_charges_e": {"Y": 1.48, "Ni": -0.57, "Ga": -0.3}, "charges_of_unlike_sites_e": {"Ga1": -0.49, "Ga2": -0.51, "Ga3": -0.1}, "mean_basin_volumes_Å3": {"Y": 14.9, "Ni": 14.2, "Ga": 19.0}}, "ground_state": {"method": "r²SCAN", "program": "our DFT code", "energy_above_hull_meV_per_atom": 35, "magnetic_order": "none"}, "run_times": {"this_property": ["Our DFT code, r²SCAN single point with Bader charges (11 atoms, 432 k-points): 28 s on 4 vCPUs (AMD EPYC)."]}}